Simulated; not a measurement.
{"formula": "V2Ru5GaB2", "space_group": "P4/mbm", "property": "Bader charges", "method": {"name": "r²SCAN, with Bader's analysis of the density", "program": "our DFT code", "known_error": "In our tests on over 100 crystals, our DFT code's and VASP's mean charges of an element differed by 0.01 e in the median, and by about 0.3 e at most, in perchlorates, where our DFT code's match a calculation with all the electrons."}, "notes": ["Sites are numbered by element in the order of the structure's list, and are given only where an element's atoms differ by 0.05 e or more.", "A Bader charge is not an oxidation state: in a salt it's usually smaller, and in an alloy it also counts how the atoms share the space.", "Our own script averages the atoms' charges, and gives any maximum of the density on a bond between two like atoms of a non-metal or metalloid to those atoms.", "Electrons between the atoms, as in an electride, count as an atom's unless the density has a maximum there.", "The remaining notes are on the crystal's structure and ground state.", "r²SCAN can give a metal moments that are too large, or that the real one lacks, and can choose the wrong order."], "caution": "The crystal's structure or ground state is in some doubt; see the notes after the results.", "structure": {"cell": {"a": 9.11, "c": 2.916}, "sites": [["V", "4g", 0.176, 0.676, 0], ["Ru", "2c", 0, 0.5, 0.5], ["Ru", "8j", 0.073, 0.2132, 0.5], ["Ga", "2a", 0, 0, 0], ["B", "4g", 0.374, 0.874, 0]], "relaxed_in": "r²SCAN", "starting_structure": "a calculated one from the Alexandria database"}, "values": {"mean_charges_e": {"V": 1.24, "Ru": -0.5, "Ga": 0.39, "B": -0.18}, "charges_of_unlike_sites_e": {"Ru1": -0.44, "Ru2": -0.52}, "mean_basin_volumes_Å3": {"V": 9.9, "Ru": 15.4, "Ga": 10.7, "B": 6.8}}, "ground_state": {"method": "r²SCAN", "program": "our DFT code", "energy_above_hull_meV_per_atom": 65, "magnetic_order": "antiferromagnetic", "kind_of_order_is_decided_in_this_method": false}, "notes_on_the_results": {"notes": ["The remaining notes are on the crystal's structure and ground state.", "The magnetic order is undecided, since the lowest states are too close to rank with confidence."]}, "run_times": {"this_property": ["Our DFT code, r²SCAN single point with Bader charges (40 atoms, 176 k-points, spin-polarised): 2.8 min on 16 vCPUs (Intel Xeon)."]}}